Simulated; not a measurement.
{"formula": "K4P2O7", "space_group": "P6_3/mmc", "property": "phonon spectrum", "method": {"name": "harmonic phonons by finite displacements in r²SCAN", "program": "Our DFT code for the forces and phonopy 4.13 for the interpolation, with our own scripts for the force constants and sums", "known_error": "In our tests of r²SCAN, 11 of 136 crystals with a measured structure had an imaginary mode, and in 7 crystals whose lowest mode was at 20i to 73i cm⁻¹, VASP's lay within 9 cm⁻¹ of it."}, "notes": ["The force constants are from frozen waves at 4 distinct wavevectors, on a superlattice that is at least 11 Å across.", "The LO–TO splitting is from Born charges and ε∞ found by perturbation theory in our DFT code with r²SCAN.", "The optical frequencies at Γ are without the shift of the longitudinal modes.", "The zone's boundary is listed only where a wave doubles the cell.", "The dispersion's lines are in the reciprocal axes of the conventional cell, and run from Γ up to the wave that doubles the primitive cell. A point with * is interpolated, which is least sure for the lowest branches, and can make a real mode imaginary. At ζ = 0 the longitudinal modes have their shift for that direction.", "A negative frequency is an imaginary one.", "The remaining notes are on the crystal's structure and ground state.", "A real form can lie above another if it is made at high pressure or temperature. DFT can also misrank two forms, as r²SCAN puts rutile above anatase, and hcp Co above bcc.", "The gap in r²SCAN is typically 20 to 30% too narrow, by our tests."], "caution": "Some of these results are doubtful; see the notes after them.", "values": {"has_imaginary_modes": true, "most_imaginary_frequency_cm-1": -131, "most_imaginary_at": "Γ", "highest_frequency_cm-1": 1179, "optical_frequencies_at_gamma_cm-1": [-131, -131, -125, -125, -79, -78, -70, -69, 49, 49, 53, 53, 76, 76, 78, 78, 87, 91, 91, 96, 96, 98, 98, 100, 100, 113, 120, 120, 121, 125, 125, 141, 167, 172, 172, 185, 188, 188, 214, 321, 321, 322, 322, 327, 343, 392, 392, 395, 395, 517, 517, 519, 519, 523, 531, 531, 532, 532, 577, 688, 688, 951, 995, 1033, 1033, 1058, 1109, 1113, 1113, 1114, 1114, 1115, 1115, 1116, 1116], "highest_longitudinal_frequency_at_gamma_cm-1": 1179, "frequencies_at_zone_boundary_cm-1": {"M": [-129, -126, -120, -92, -39, -38, -31, -21, 70, 73, 76, 76, 78, 78, 82, 84, 87, 87, 93, 94, 96, 97, 100, 101, 101, 106, 109, 119, 120, 120, 125, 125, 132, 140, 143, 147, 175, 182, 184, 188, 199, 201, 310, 314, 316, 323, 326, 330, 390, 394, 403, 404, 517, 520, 521, 521, 531, 532, 535, 543, 545, 547, 682, 684, 944, 946, 1030, 1030, 1055, 1058, 1112, 1114, 1116, 1118, 1128, 1143, 1158, 1179], "A": [-128, -128, -128, -128, -79, -79, -69, -69, 36, 36, 36, 36, 61, 61, 61, 61, 67, 67, 88, 88, 88, 88, 97, 97, 97, 97, 99, 99, 116, 116, 121, 121, 121, 121, 159, 159, 181, 181, 181, 181, 219, 219, 322, 322, 322, 322, 336, 336, 394, 394, 394, 394, 518, 518, 518, 518, 532, 532, 532, 532, 578, 578, 688, 688, 995, 995, 1033, 1033, 1109, 1109, 1113, 1113, 1113, 1113, 1116, 1116, 1116, 1116], "L": [-127, -127, -108, -108, -35, -35, -31, -31, 74, 74, 77, 77, 77, 77, 82, 82, 89, 89, 91, 91, 96, 96, 102, 102, 104, 104, 110, 110, 119, 119, 131, 131, 136, 136, 141, 141, 182, 182, 187, 187, 196, 196, 312, 312, 320, 320, 330, 330, 392, 392, 403, 403, 518, 518, 525, 525, 531, 531, 533, 533, 549, 549, 683, 683, 945, 945, 1030, 1030, 1056, 1056, 1113, 1113, 1117, 1117, 1133, 1133, 1170, 1170]}, "dispersion_cm-1": {"(ζ, 0, 0)": {"ζ = 0": [-131, -131, -125, -123, -79, -78, -70, -69, 0, 0, 0, 49, 49, 53, 53, 76, 76, 78, 78, 87, 91, 96, 96, 98, 98, 100, 100, 109, 113, 121, 121, 125, 125, 141, 149, 167, 172, 172, 185, 188, 214, 224, 321, 321, 322, 322, 327, 343, 392, 393, 395, 395, 517, 517, 519, 519, 523, 531, 532, 532, 543, 577, 688, 688, 951, 995, 1033, 1033, 1058, 1109, 1113, 1113, 1114, 1114, 1115, 1115, 1116, 1179], "ζ = 1/4*": [-130, -125, -123, -110, -61, -61, -52, -48, 47, 52, 62, 67, 69, 73, 76, 78, 78, 83, 87, 91, 91, 94, 95, 97, 98, 98, 103, 106, 115, 120, 123, 125, 137, 139, 147, 151, 173, 183, 188, 191, 203, 209, 318, 320, 323, 323, 324, 327, 391, 395, 399, 401, 516, 518, 520, 520, 528, 530, 535, 541, 544, 561, 680, 687, 946, 968, 1030, 1032, 1056, 1070, 1112, 1114, 1116, 1117, 1121, 1132, 1148, 1179], "ζ = 1/2": [-129, -126, -120, -92, -39, -38, -31, -21, 70, 73, 76, 76, 78, 78, 82, 84, 87, 87, 93, 94, 96, 97, 100, 101, 101, 106, 109, 119, 120, 120, 125, 125, 132, 140, 143, 147, 175, 182, 184, 188, 199, 201, 310, 314, 316, 323, 326, 330, 390, 394, 403, 404, 517, 520, 521, 521, 531, 532, 535, 543, 545, 547, 682, 684, 944, 946, 1030, 1030, 1055, 1058, 1112, 1114, 1116, 1118, 1128, 1143, 1158, 1179]}, "(ζ, ζ, 0)": {"ζ = 0": [-131, -131, -125, -123, -79, -78, -70, -69, 0, 0, 0, 49, 49, 53, 53, 76, 76, 78, 78, 87, 91, 96, 96, 98, 98, 100, 100, 109, 113, 121, 121, 125, 125, 141, 149, 167, 172, 172, 185, 188, 214, 224, 321, 321, 322, 322, 327, 343, 392, 393, 395, 395, 517, 517, 519, 519, 523, 531, 532, 532, 543, 577, 688, 688, 951, 995, 1033, 1033, 1058, 1109, 1113, 1113, 1114, 1114, 1115, 1115, 1116, 1179], "ζ = 1/3*": [-127, -127, -117, -86, 28, 28, 31, 31, 71, 76, 76, 80, 81, 81, 86, 89, 90, 90, 96, 96, 99, 99, 103, 103, 107, 107, 107, 112, 112, 122, 122, 124, 127, 133, 133, 140, 185, 187, 187, 187, 187, 199, 311, 311, 320, 324, 324, 326, 394, 394, 399, 403, 514, 514, 523, 523, 530, 530, 539, 539, 550, 550, 684, 684, 943, 943, 1030, 1030, 1055, 1055, 1119, 1119, 1124, 1124, 1125, 1137, 1155, 1171], "ζ = 1/2": [-129, -126, -120, -92, -39, -38, -31, -21, 70, 73, 76, 76, 78, 78, 82, 84, 87, 87, 93, 94, 96, 97, 100, 101, 101, 106, 109, 119, 120, 120, 125, 125, 132, 140, 143, 147, 175, 182, 184, 188, 199, 201, 310, 314, 316, 323, 326, 330, 390, 394, 403, 404, 517, 520, 521, 521, 531, 532, 535, 543, 545, 547, 682, 684, 944, 946, 1030, 1030, 1055, 1058, 1112, 1114, 1116, 1118, 1128, 1143, 1158, 1179]}, "(0, 0, ζ)": {"ζ = 0": [-131, -131, -125, -125, -79, -78, -70, -69, 0, 0, 0, 49, 49, 53, 53, 76, 76, 78, 78, 87, 91, 91, 96, 96, 98, 98, 100, 113, 113, 121, 121, 121, 125, 125, 158, 167, 172, 172, 185, 188, 188, 242, 321, 321, 322, 322, 327, 343, 392, 392, 395, 395, 517, 517, 519, 519, 531, 531, 532, 532, 577, 578, 688, 688, 995, 995, 1033, 1033, 1109, 1109, 1113, 1113, 1114, 1114, 1115, 1115, 1116, 1116], "ζ = 1/4*": [-130, -130, -126, -126, -79, -78, -70, -69, 19, 19, 35, 48, 48, 53, 53, 69, 69, 84, 84, 85, 90, 90, 97, 97, 98, 98, 100, 106, 114, 119, 121, 121, 123, 123, 158, 162, 175, 175, 186, 186, 199, 236, 321, 321, 322, 322, 330, 341, 393, 393, 395, 395, 518, 518, 519, 519, 531, 531, 532, 532, 577, 578, 688, 688, 995, 995, 1033, 1033, 1109, 1109, 1113, 1113, 1114, 1114, 1115, 1115, 1116, 1116], "ζ = 1/2": [-128, -128, -128, -128, -79, -79, -69, -69, 36, 36, 36, 36, 61, 61, 61, 61, 67, 67, 88, 88, 88, 88, 97, 97, 97, 97, 99, 99, 116, 116, 121, 121, 121, 121, 159, 159, 181, 181, 181, 181, 219, 219, 322, 322, 322, 322, 336, 336, 394, 394, 394, 394, 518, 518, 518, 518, 532, 532, 532, 532, 578, 578, 688, 688, 995, 995, 1033, 1033, 1109, 1109, 1113, 1113, 1113, 1113, 1116, 1116, 1116, 1116]}}, "density_of_states": {"bin_width_cm-1": 100, "percent_of_modes": [21, 22, 1, 11, 2, 13, 3, 0, 0, 3, 5, 10], "percent_imaginary": 9.5}, "mean_frequency_cm-1": null, "zero_point_energy_meV_per_atom": null, "vibrational_entropy_J_per_K_mol_atoms": null, "isochoric_heat_capacity_J_per_K_mol_atoms": null}, "structure": {"cell": {"a": 5.917, "c": 14.883}, "sites": [["K", "2a", 0, 0, 0], ["K", "2b", 0, 0, 0.25], ["K", "4f", "1/3", "2/3", 0.5794], ["P", "4f", "1/3", "2/3", 0.1421], ["O", "2c", "1/3", "2/3", 0.25], ["O", "12k", 0.1909, 0.3818, 0.1136]], "relaxed_in": "r²SCAN", "starting_structure": "a calculated one from the Materials Project"}, "ground_state": {"method": "r²SCAN", "program": "our DFT code", "energy_above_hull_meV_per_atom": 23, "magnetic_order": "none"}, "notes_on_the_results": {"notes": ["There are imaginary modes at 4 of the 4 wavevectors that were calculated. The lowest calculated mode is 131i cm⁻¹ at Γ. It has 94% of its kinetic energy on O. O moves furthest. So the crystal would distort at 0 K, unless zero-point motion prevents it. Heat can make such a structure stable, which harmonic phonons can't show.", "The sums over the modes don't count as values, since they need every mode to be real. With every imaginary mode, which is 9.5% of all, taken as a real one of the same size, the sums over the zone give a mean frequency of 383 cm⁻¹, a zero-point energy of 71.2 meV per atom, and at 298 K an entropy of 26.8 and a heat capacity of 18.5 J/(K·mol of atoms). The lowest gap in the spectrum runs from 242 to 309 cm⁻¹.", "The remaining notes are on the crystal's structure and ground state.", "The crystal lies 23 meV per atom above another structure of this formula, one built by analogy with a form of K₃LiP₂O₇, in space group C2."]}, "run_times": {"this_property": ["Our DFT code, r²SCAN single point (26 atoms, 32 k-points): 16 s on 4 vCPUs (AMD EPYC).", "Our DFT code, r²SCAN single point, 45 runs: from 6 s (26 atoms, 32 k-points) to 34 s (52 atoms, 16 k-points) on 16 vCPUs, summing to 11 min.", "Our DFT code, r²SCAN DFPT permittivity and Born charges with their ground state (26 atoms, 32 k-points, further k-points of its own for the field's response): 19 s on 16 vCPUs (AMD EPYC).", "phonopy, phonon spectrum and thermal properties from given force constants (26 atoms): 6 s on 4 vCPUs (AMD EPYC).", "phonopy, phonon density of states from given force constants (26 atoms): 3 s on 4 vCPUs (AMD EPYC).", "phonopy, phonon dispersion from given force constants (26 atoms): 3 s on 4 vCPUs (AMD EPYC).", "Together these used 3.1 vCPU-hours."]}}